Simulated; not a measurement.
{"formula": "Ag3O2(SeO4)", "space_group": "Cmc2_1", "property": "plasma frequency and Fermi velocity", "method": {"name": "r²SCAN", "program": "The DFT code and BoltzTraP2 26.3.1", "known_error": "In our tests on 28 metals, its plasma frequencies missed the measured ones by 13% in the median and were mostly too high, most of all in the magnets Fe and FeSn, at 1.7 and 2.6 times the measured."}, "notes": ["BoltzTraP2 interpolated the bands from 534 irreducible k-points. The sums over the Fermi surface are at 300 K, without spin–orbit coupling. The plasma frequency is Drude's, unscreened. All electrons are taken to have one mean free path λ, which isn't calculated. Correlations that make electrons heavier are left out.", "These are the figures of the magnetic order that is given, and can change much with that order.", "The remaining notes are on the crystal's structure and ground state.", "Without a U, r²SCAN can turn an insulating oxide or halide with moments into a metal.", "r²SCAN can give a metal moments that are too large, or that the real one lacks, and can choose the wrong order."], "caution": "Some of these results are doubtful; see the notes after them.", "structure": {"cell": {"a": 8.808, "b": 11.22, "c": 5.705}, "sites": [["Ag", "4a", 0, 0.0248, 0], ["Ag", "8b", 0.2122, 0.3784, 0.017], ["Se", "4a", 0, 0.3376, 0.5055], ["O", "4a", 0, 0.2817, 0.7738], ["O", "4a", 0, 0.4835, 0.5062], ["O", "8b", 0.1528, 0.2878, 0.3627], ["O", "8b", 0.1606, 0.0131, 0.2537]], "relaxed_in": "r²SCAN", "starting_structure": "a calculated one from the Alexandria database"}, "values": {"plasma_frequency_eV": 1.13, "rms_fermi_velocity_1e5_m_per_s": 2.19, "resistivity_times_mean_free_path_1e-16_ohm_m2": 91.0, "lowest_plasma_frequency_eV": 0.54, "highest_plasma_frequency_eV": 1.79, "resistivity_times_mean_free_path_along_best_axis_1e-16_ohm_m2": 38.4, "resistivity_times_mean_free_path_along_worst_axis_1e-16_ohm_m2": 315}, "ground_state": {"method": "r²SCAN", "program": "dft", "energy_above_hull_meV_per_atom": 87, "magnetic_order": "antiferromagnetic"}, "notes_on_the_results": {"notes": ["The plasma frequency is 1.79 eV along c, 0.59 along a and 0.54 along b, with a root mean square of 1.13. On their own k-mesh, these sums have 0.14 states per eV and atom at the Fermi level.", "The resistivity times λ is 38.4 × 10⁻¹⁶ Ω m² along c, 267 along a and 315 along b, with a harmonic mean of 91.0.", "In this method it has few carriers, whose number rests on a slight overlap of the bands, so these figures are only rough."]}, "run_times": {"this_property": ["r²SCAN single point with band energies, 6 runs (20 atoms, 288 k-points, spin-polarised): from 72 s (bands at 88 k-points) to 2.7 min (bands at 267 k-points) on 16 vCPUs (AMD EPYC), summing to 14 min.", "BoltzTraP2, band interpolation and Boltzmann transport, 3 runs (20 atoms, 8 bands): from 3 s (88 irreducible k-points) to 4 s (534 irreducible k-points) on 4 vCPUs (AMD EPYC), summing to 10 s.", "Together these used 3.7 vCPU-hours."]}}